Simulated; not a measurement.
{"formula": "FeNi3", "space_group": "Pmmm", "property": "magnetocrystalline anisotropy and orbital moments", "method": {"name": "r²SCAN with spin–orbit coupling, in the projected form, by second variation, summed by tetrahedra", "program": "dft", "known_error": "On 20 ferromagnetic metals in our tests, given their measured structures and orders, it had the measured easy direction for 16 and the anisotropy constant within a factor of two for 10, but another order can reverse its sign. r²SCAN has no unique form for spins that can tilt. On 60 random magnets with small cells, in the DFT code but with smearing, older PAW data and coarser k-meshes, the spin–orbit part in its multicollinear form, which we trust less, differed from the projected form's by a median of 21%, and had the other sign for 6. In the projected form, second variation came within 10% of self-consistent runs for 56 of the 58 of those that had both."}, "notes": ["The anisotropy field is 2K/M, the magnetic hardness is √(K/μ₀M²), and the bound on the energy product is for a coercivity as large as that field.", "The anisotropy is for 0 K, and includes the dipolar energy. We haven't tested the orbital moments against measurements.", "An element's sites are numbered as they come in the structure.", "The remaining notes are on the crystal's structure and ground state.", "r²SCAN puts the magnetic metals Cr, Fe and Co too low in energy beside many of their compounds, so one that has been made can seem unstable, most of all where that element is among its competing phases.", "r²SCAN can give a metal moments that are too large, or that the real one lacks, and can choose the wrong order."], "values": {"anisotropy_constant_MJ_per_m3": 0.44, "anisotropy_energy_meV_per_magnetic_atom": 0.03, "easy_axis": "b", "hard_axis": "a", "direction_is_clear_of_the_k_point_error": true, "anisotropy_field_T": 0.83, "magnetic_hardness_parameter": 0.55, "bound_on_the_energy_product_kJ_per_m3": 364, "spin_magnetisation_T": 1.35, "orbital_moments_μB": {"spins along b": {"Fe": 0.05, "Ni1": 0.053, "Ni2": 0.046}, "spins along c": {"Fe": 0.056, "Ni1": 0.045, "Ni2": 0.046}}}, "measured": ["Measured on Ni3Fe (Pm-3m): magnetic anisotropy constant -0.0025 MJ/m³ (K1, slowly cooled, atomically ordered).", "Measured on Ni3Fe (Pm-3m): magnetic anisotropy constant -0.0025 MJ/m³ (slowly cooled, ordered).", "Measured on Ni3Fe (Pm-3m): saturation magnetisation 1.21 T (aged for maximum atomic ordering, approximate value).", "Measured on Ni3Fe (fcc): saturation magnetisation 1.265 T (300 K).", "Measured on Ni3Fe (Pm-3m): saturation magnetisation 1.265 T (300 K)."], "structure": {"cell": {"a": 2.484, "b": 3.499, "c": 4.991}, "sites": [["Fe", "1a", 0, 0, 0], ["Ni", "1c", 0, 0, 0.5], ["Ni", "2t", 0.5, 0.5, 0.2561]], "relaxed_in": "r²SCAN", "starting_structure": "a calculated one from the Alexandria database"}, "ground_state": {"method": "r²SCAN", "program": "dft", "energy_above_hull_meV_per_atom": 57, "magnetic_order": "ferromagnetic"}, "notes_on_the_results": {"notes": ["Spin–orbit coupling is added to the collinear state by second variation. In r²SCAN the spin moments within atomic spheres are Fe 3.05, Ni1 0.78, Ni2 0.76 μB. The magnetic atoms are taken to be those of Fe, Ni1 and Ni2.", "The easiest direction is b. Spins along c cost 0.0301 meV per magnetic atom more, and along a, the hardest, 0.0444. The barrier between the first two is K = 0.44 MJ/m³, to within about 0.05 from the k-points and how they are summed.", "In meV per magnetic atom, the energy along c less that along b is made of +0.0214 from spin–orbit coupling in second variation with smearing, +0.0054 from removing the smearing and +0.0033 from the dipolar fields between the atoms (without a sample's shape). Half the change in each element's spin–orbit energy is Fe −0.0145, Ni +0.0353. That splits what two elements cause together equally between them, and would add up to the first part if second order were exact.", "Orbital moments are means over a site's atoms, projected on orthogonalised (Löwdin) atomic orbitals, in second variation, and positive where parallel to the atom's spin.", "The dipolar part is summed over the spin density of the run without spin–orbit coupling. It leaves out each atom's field on itself, taking an atom to be all the points that lie nearest to it. With touching spheres as the atoms, it would be +0.0034 meV per magnetic atom, in place of +0.0033.", "In its projected form, r²SCAN sees the spin density only along the direction that is being tested, so a tilt of the spins away from that direction has no exchange field.", "The finest k-mesh has 6,912 points. The directions' energies are summed on it by tetrahedra, which have no smearing but converge more slowly with the k-mesh. The density, the spin and orbital moments and the elements' shares have a Gaussian smearing of 0.1 eV. The PAW data and the cutoff, of 561 eV, are the defaults of the DFT code.", "The remaining notes are on the crystal's structure and ground state.", "The crystal lies 57 meV per atom above another structure of this formula, a measured one (COD 9013941) in space group Pm-3m."]}, "run_times": {"this_property": ["r²SCAN single point (4 atoms, 864 k-points, spin-polarised): 12 s on 4 vCPUs (Intel Xeon).", "NumPy and SciPy, dipolar sum over the spin density: 1 s on 4 vCPUs (Intel Xeon).", "r²SCAN single point with force-theorem magnetic anisotropy, continued from the converged state (4 atoms, 864 k-points, 6,912-point k-mesh for the non-self-consistent bands, spin-polarised): 1.9 min on 4 vCPUs (Intel Xeon).", "Together these used 8.5 vCPU-minutes."]}}